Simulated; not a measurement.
{"material": "amorphous SiO₂/largely crystalline HfO₂ with an oxide layer of 50% Dy and 50% In, at 3.6×10¹⁴ cations/cm²", "family": "thinner and thicker dipole layers between amorphous silica and largely crystalline hafnia", "design": {"dopant": "Dy", "codopant": "In", "share": 50, "cations": 4}, "added_cations_1e14_per_cm2": {"Dy": 1.81, "In": 1.81}, "method": "Learned potentials made this structure. NEP89 quenched the two films, and PET-MAD relaxed them, and then, with every mass set to 25 u, melted the middle of the stack at 5000 K, held it at 3200 K for 4.5 ps, cooled it to 1400 K in 9 ps and then to 100 K, and relaxed it. r²SCAN in our DFT code at 500 eV (PAW, Γ point, dipole correction) then relaxed it for up to 12 steps, towards 0.12 eV/Å. Atoms tagged 0 stayed where the potentials put them, and those tagged 2 moved as one body. The undoped stacks' and crystalline oxides' values were calculated beforehand in our DFT code, with the same PAW files. A threshold shift is the vacuum step of a blank, which is the same stack with a layer of HfO₂, less this stack's. The learned potential is poor for open 4f shells, so it melted Y in place of Dy, and only the DFT relaxation tells the two apart. There Dy is trivalent, with its 4f electrons held in the core, so their levels are left out of the gap. The blank's layer has as many cations as this one. What HSE06 adds to the blank is taken from a blank with eight. No cell was tested for whether bonds still join the silica to the hafnia.", "check_against_measurements": "At this dose the method failed its check. With La, Al and Y, mean shifts from the blank were 0.165 V off, where predicting no shift gives 0.166, though the three came out in the measured order. From the stack with no layer, which wasn't the check's zero, they were 0.05 V off. The measured values were interpolated or scaled from other doses, and the other elements and quantities are unchecked at this one. Measured with Dy alone, in other stacks: about −0.25 V from a 1 nm cap, of which an unknown share reached the interface (Van Elshocht et al., Journal of Vacuum Science and Technology B 27, 209, 2009). No measured shift was compared for In.", "limits": "There is no silicon channel, gate metal or fixed charge, and the layer was put at the interface by hand. The potentials have no explicit long-range electrostatics. PET-MAD's energies favour large dipoles more than r²SCAN's do, so it probably exaggerates differences between layers. The slab's free faces can set its gap. The melt's height is fixed by an assumed volume for each oxide, which the added thickness mostly repeats.", "note": "This is one small glass. Its step scatters from glass to glass by 0.6 to 1.2 V, depending on the layer, so only the mean of many is a prediction. A state's shares are as our DFT code divides it among the atoms, and another division would give other shares.", "caution": "Some of these results are doubtful; see the notes after them.", "zero_of_the_shifts": "The blank only adds HfO₂ to HfO₂, which should shift nothing, yet its vacuum step lies 0.21 ± 0.05 V from that of the stack with no layer, for an unknown cause. So the zero of these shifts is unsure by about that much, and those from the blank were mostly more negative than the measured ones. This layer's mean shift is negative from the blank and positive from the stack with no layer, so the calculation doesn't show which way it moves a threshold.", "threshold_shift_of_all_cells_V": {"mean": -0.118, "standard_error": 0.064, "cells": 128, "mean_from_the_stack_with_no_layer": 0.095}, "r2SCAN": {"vacuum_step_hafnia_less_silica_eV": -1.401, "slab_gap_eV": 3.684, "highest_filled_state_shares": {"Si": 0.0, "O": 0.96, "Hf": 0.03, "In": 0.01, "Dy": 0.0}, "lowest_empty_state_shares": {"Si": 0.02, "O": 0.56, "Hf": 0.17, "In": 0.23, "Dy": 0.01}, "threshold_shift_V": -0.043, "largest_force_left_eV_per_angstrom": 0.095, "dopants": {"Dy": {"effective_coordination_number": 4.75, "oxygen_bond_angstrom": 2.213, "share_of_its_oxygens_on_Si": 0.6, "share_of_its_oxygens_on_Hf": 0.6}, "In": {"effective_coordination_number": 4.74, "oxygen_bond_angstrom": 2.139, "share_of_its_oxygens_on_Si": 0.27, "share_of_its_oxygens_on_Hf": 0.73}}, "Si_O_Si_bridges": 42, "oxygens_on_one_Si": 12, "O_O_bonds": 0}, "structure_from_the_learned_potentials": {"cell_angstrom": [10.5, 10.5, 28.0], "elements": "Si O O O O O O Si O Si O O Si O Si Si O O O O O O O Si O Si Si Si O Si O O Si O Si O O O Si Si O O O O O O Si Si O O O O O O Si Si O O O O O Si Si O O O O Si O Si O Si Hf O O Hf O O Hf Hf Hf O O Hf O O Hf O O O O O O Hf Hf O O Hf O O O O O O O O Hf O O Hf O O Hf Hf O O Hf O O O O O O Hf O Hf O O O Hf O O O Hf Hf Hf Hf O O O O O Hf Hf In O O Dy O O In Dy O O", "tags": "1110101010101110100110010101011000111110100101100001110011010011010000012111122211122211212122121112111211122212212212112221211112122121212122221111111111", "positions_angstrom": [[10.326, 4.687, 13.329], [2.531, 10.237, 11.371], [8.106, 7.962, 14.728], [4.388, 4.452, 6.199], [2.252, 7.542, 11.807], [7.135, 4.186, 6.132], [0.796, 1.857, 12.144], [8.097, 5.47, 6.508], [4.962, 0.487, 11.582], [2.338, 1.19, 5.943], [6.632, 1.454, 9.883], [5.652, 2.505, 7.576], [5.71, 7.466, 9.738], [7.099, 6.674, 9.88], [8.264, 7.106, 13.364], [0.326, 8.301, 8.568], [8.4, 10.294, 10.926], [5.387, 7.601, 8.177], [7.51, 8.94, 7.11], [6.652, 9.684, 12.967], [4.112, 5.981, 13.079], [2.685, 3.723, 7.911], [7.8, 0.941, 7.701], [0.147, 2.728, 10.984], [9.202, 10.196, 5.555], [7.896, 1.325, 10.904], [0.176, 9.542, 5.886], [2.071, 5.455, 15.343], [9.549, 5.746, 5.807], [3.432, 1.08, 11.335], [1.261, 4.784, 14.068], [5.148, 8.707, 5.915], [6.307, 1.23, 8.348], [0.181, 9.492, 7.5], [1.668, 8.898, 11.12], [7.309, 1.936, 12.297], [9.524, 8.29, 9.558], [4.487, 6.775, 10.553], [7.334, 5.204, 9.231], [5.132, 10.328, 6.171], [9.193, 2.196, 10.532], [1.743, 5.409, 5.971], [5.978, 4.854, 8.413], [8.448, 7.916, 12.0], [0.517, 6.892, 7.778], [3.306, 1.791, 9.857], [3.815, 7.121, 12.005], [0.481, 6.482, 6.204], [0.49, 7.967, 5.418], [2.345, 2.781, 5.486], [3.814, 0.568, 5.626], [5.989, 8.93, 10.381], [1.6, 8.617, 9.519], [10.372, 4.226, 11.762], [2.765, 4.144, 6.341], [6.256, 7.944, 6.846], [7.534, 4.224, 10.441], [4.47, 8.524, 12.494], [8.501, 5.274, 8.083], [3.454, 1.971, 12.727], [6.557, 0.323, 5.508], [7.849, 10.387, 6.439], [5.561, 9.488, 11.824], [0.189, 9.184, 11.709], [1.267, 0.123, 5.314], [0.985, 2.779, 9.591], [5.297, 0.058, 7.797], [2.272, 2.344, 8.657], [1.971, 1.234, 7.527], [5.749, 4.013, 7.022], [7.004, 6.656, 6.228], [9.237, 8.93, 11.028], [9.992, 2.202, 22.251], [2.071, 10.486, 15.132], [6.729, 4.033, 18.982], [0.504, 5.385, 18.556], [9.677, 6.193, 17.363], [3.594, 3.951, 22.678], [2.152, 7.45, 21.156], [4.743, 5.699, 22.244], [3.186, 3.8, 17.357], [5.201, 7.681, 15.13], [3.561, 4.754, 15.368], [9.99, 5.701, 22.26], [5.992, 5.7, 20.659], [6.034, 0.449, 22.625], [6.308, 9.302, 14.907], [2.61, 9.513, 17.354], [8.842, 7.452, 22.686], [4.844, 7.83, 18.392], [8.846, 0.458, 22.686], [0.583, 0.734, 18.233], [8.843, 3.95, 22.681], [4.741, 9.197, 22.25], [0.653, 10.189, 16.598], [0.742, 9.195, 20.674], [4.124, 5.558, 17.769], [5.34, 5.718, 14.657], [6.728, 5.957, 16.537], [0.785, 3.953, 22.624], [6.038, 3.718, 14.082], [4.828, 2.631, 17.263], [10.221, 1.193, 15.455], [3.27, 9.198, 20.862], [7.382, 7.45, 18.842], [7.038, 9.182, 16.79], [3.08, 7.558, 17.468], [8.521, 2.203, 20.862], [0.786, 0.451, 22.624], [7.407, 7.452, 21.152], [1.415, 4.784, 16.696], [3.594, 7.449, 22.676], [9.993, 9.201, 22.261], [5.997, 5.877, 18.405], [8.52, 9.204, 20.875], [3.266, 5.7, 20.861], [8.545, 2.157, 15.417], [0.749, 2.2, 20.668], [4.971, 0.312, 18.089], [7.382, 0.464, 19.106], [0.74, 5.704, 20.672], [3.273, 2.198, 20.867], [6.035, 3.956, 22.624], [6.354, 2.135, 18.442], [3.595, 0.448, 22.68], [6.189, 9.316, 18.578], [4.8, 0.245, 14.972], [9.304, 3.614, 14.064], [9.828, 8.831, 16.762], [7.408, 0.453, 21.158], [1.844, 7.093, 18.868], [8.519, 5.703, 20.871], [6.034, 7.446, 22.62], [8.378, 7.486, 16.825], [7.405, 3.953, 21.152], [3.644, 0.613, 16.512], [4.741, 2.2, 22.257], [9.695, 4.064, 19.101], [5.995, 2.206, 20.674], [6.951, 6.138, 13.309], [0.784, 7.452, 22.634], [5.995, 9.196, 20.667], [2.156, 3.949, 21.152], [2.157, 0.449, 21.153], [9.862, 2.131, 18.872], [2.213, 7.012, 15.669], [7.218, 0.924, 14.882], [1.609, 1.782, 14.118], [2.09, 3.945, 19.016], [2.521, 2.243, 16.196], [5.561, 1.711, 13.553], [7.554, 4.124, 12.489], [8.104, 2.295, 17.338], [9.55, 6.092, 13.418]]}, "structure_after_r2SCAN": {"cell_angstrom": [10.5, 10.5, 28.0], "elements": "Si O O O O O O Si O Si O O Si O Si Si O O O O O O O Si O Si Si Si O Si O O Si O Si O O O Si Si O O O O O O Si Si O O O O O O Si Si O O O O O Si Si O O O O Si O Si O Si Hf O O Hf O O Hf Hf Hf O O Hf O O Hf O O O O O O Hf Hf O O Hf O O O O O O O O Hf O O Hf O O Hf Hf O O Hf O O O O O O Hf O Hf O O O Hf O O O Hf Hf Hf Hf O O O O O Hf Hf In O O Dy O O In Dy O O", "tags": "1110101010101110100110010101011000111110100101100001110011010011010000012111122211122211212122121112111211122212212212112221211112122121212122221111111111", "positions_angstrom": [[10.387, 4.58, 13.24], [2.548, 10.212, 11.37], [8.146, 7.851, 14.615], [4.388, 4.452, 6.199], [2.246, 7.528, 11.817], [7.135, 4.186, 6.132], [0.803, 1.79, 12.047], [8.097, 5.47, 6.508], [4.973, 0.457, 11.597], [2.338, 1.19, 5.943], [6.619, 1.42, 9.888], [5.652, 2.505, 7.576], [5.691, 7.437, 9.732], [7.075, 6.639, 9.895], [8.286, 6.998, 13.263], [0.326, 8.301, 8.568], [8.393, 10.242, 10.901], [5.387, 7.601, 8.177], [7.51, 8.94, 7.11], [6.715, 9.572, 12.891], [4.126, 5.946, 13.048], [2.685, 3.723, 7.911], [7.8, 0.941, 7.701], [0.136, 2.668, 10.911], [9.202, 10.196, 5.555], [7.901, 1.27, 10.875], [0.176, 9.542, 5.886], [2.18, 5.316, 15.168], [9.549, 5.746, 5.807], [3.441, 1.059, 11.327], [1.35, 4.692, 13.888], [5.148, 8.707, 5.915], [6.307, 1.23, 8.348], [0.181, 9.492, 7.5], [1.674, 8.883, 11.12], [7.36, 1.875, 12.288], [9.521, 8.274, 9.529], [4.451, 6.759, 10.527], [7.338, 5.184, 9.228], [5.132, 10.328, 6.171], [9.186, 2.134, 10.461], [1.743, 5.409, 5.971], [5.978, 4.854, 8.413], [8.506, 7.814, 11.92], [0.517, 6.892, 7.778], [3.299, 1.784, 9.856], [3.81, 7.097, 11.994], [0.481, 6.482, 6.204], [0.49, 7.967, 5.418], [2.345, 2.781, 5.486], [3.814, 0.568, 5.626], [5.959, 8.909, 10.349], [1.598, 8.608, 9.521], [10.342, 4.156, 11.668], [2.765, 4.144, 6.341], [6.256, 7.944, 6.846], [7.545, 4.172, 10.407], [4.482, 8.489, 12.488], [8.501, 5.274, 8.083], [3.461, 1.955, 12.708], [6.557, 0.323, 5.508], [7.849, 10.387, 6.439], [5.565, 9.449, 11.8], [0.191, 9.174, 11.698], [1.267, 0.123, 5.314], [0.964, 2.774, 9.53], [5.297, 0.058, 7.797], [2.272, 2.344, 8.657], [1.971, 1.234, 7.527], [5.749, 4.013, 7.022], [7.004, 6.656, 6.228], [9.251, 8.896, 10.999], [10.109, 2.021, 22.064], [2.136, 10.361, 14.956], [6.81, 3.85, 18.792], [0.617, 5.21, 18.375], [9.762, 6.0, 17.204], [3.711, 3.77, 22.49], [2.268, 7.269, 20.969], [4.859, 5.518, 22.057], [3.292, 3.647, 17.169], [5.234, 7.593, 15.14], [3.641, 4.565, 15.19], [10.107, 5.52, 22.072], [6.109, 5.519, 20.472], [6.151, 0.268, 22.438], [6.375, 9.196, 14.821], [2.713, 9.346, 17.175], [8.959, 7.272, 22.499], [4.962, 7.645, 18.258], [8.962, 0.277, 22.498], [0.686, 0.522, 18.078], [8.96, 3.769, 22.494], [4.858, 9.016, 22.062], [0.752, 9.99, 16.433], [0.858, 9.014, 20.487], [4.268, 5.394, 17.537], [5.403, 5.63, 14.585], [6.843, 5.811, 16.365], [0.902, 3.772, 22.437], [6.148, 3.651, 14.038], [4.89, 2.429, 17.093], [10.252, 0.989, 15.335], [3.386, 9.017, 20.675], [7.504, 7.276, 18.673], [7.19, 9.053, 16.659], [3.223, 7.404, 17.287], [8.638, 2.022, 20.675], [0.902, 0.271, 22.437], [7.524, 7.271, 20.965], [1.511, 4.638, 16.512], [3.71, 7.269, 22.489], [10.11, 9.02, 22.074], [6.11, 5.712, 18.234], [8.637, 9.023, 20.688], [3.383, 5.519, 20.673], [8.616, 2.006, 15.285], [0.865, 2.02, 20.481], [5.059, 0.125, 17.917], [7.486, 0.297, 18.926], [0.857, 5.524, 20.485], [3.389, 2.018, 20.68], [6.152, 3.776, 22.437], [6.44, 1.954, 18.263], [3.711, 0.267, 22.493], [6.283, 9.149, 18.409], [4.845, 0.119, 14.834], [9.441, 3.466, 14.0], [9.973, 8.598, 16.552], [7.525, 0.272, 20.97], [1.982, 6.912, 18.673], [8.636, 5.522, 20.684], [6.15, 7.265, 22.433], [8.481, 7.316, 16.685], [7.522, 3.772, 20.965], [3.695, 0.477, 16.362], [4.858, 2.019, 22.069], [9.836, 3.865, 18.916], [6.112, 2.025, 20.487], [6.955, 6.061, 13.189], [0.901, 7.271, 22.447], [6.112, 9.015, 20.48], [2.273, 3.768, 20.964], [2.274, 0.268, 20.966], [9.952, 1.926, 18.692], [2.338, 6.865, 15.498], [7.234, 0.808, 14.83], [1.6, 1.687, 14.039], [2.22, 3.782, 18.831], [2.55, 2.099, 16.071], [5.581, 1.674, 13.523], [7.675, 4.057, 12.449], [8.212, 2.148, 17.198], [9.532, 5.939, 13.363]]}, "notes_on_the_results": {"known_limit": "Where our DFT code holds a lanthanide's 4f shell in the core, it uses pslibrary's PAW files with an added f projector. That projector was set by agreement with VASP, so a repeat in VASP isn't wholly independent. "}, "run_times": ["melt and quench of 2 cells with the learned potential PET-MAD, 64 runs (154 atoms): 1,740 to 5,097 s each on 4 vCPUs (AMD EPYC, Intel Xeon).", "r²SCAN relaxation in our DFT code, 128 runs (154 atoms): 79 to 1,364 s each on 16 vCPUs (AMD EPYC, Intel Xeon).", "HSE06 single point in our DFT code, 4 runs (154 atoms): 399 to 471 s each on 16 vCPUs (AMD EPYC)."]}